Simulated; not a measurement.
{"what": "The passage of one V atom through monolayer h-BN with a four-atom hole (one N and its three neighbours) whose 6 rim atoms are replaced by O.", "series": ["Metals through monolayer h-BN with a four-atom hole (one N and its three neighbours) whose 6 rim atoms are replaced by O (the metal changes)", "V through openings in monolayer h-BN (the opening changes)"], "method": "Plane-wave PAW DFT in our DFT code, with a smooth cutoff about 540 eV, Gaussian smearing of 0.01 eV, a dipole correction and a search for lower electronic states at each minimum and top. Structures, and every value that names no other method, are from r²SCAN+rVV10 on Γ alone, at its own lattice constant. The values of HSE06+rVV10, rev-vdW-DF2, RPBE are single points at those structures, and not their own minima or saddles. HSE06's rVV10 has our DFT code's own fitted damping. RPBE has no dispersion. The periodic cell is neutral, with one guest, and the sheet free-standing, with no substrate, metal film or field. Energies are static, with no zero-point or thermal terms, and with collinear spin and no spin–orbit coupling.", "search": "The learned potential PET-MAD-S 1.6 proposed the structures: it dropped the atom on up to ten spots of each face (or of one, where they're alike) and put it at 16 random places in the sheet, all within 3.1 Å of the defect's middle. The minima and tops given here were then relaxed in r²SCAN+rVV10, with every atom free and the cell fixed, the tops by a climbing elastic band. The atom was also dropped into the widest channel in r²SCAN+rVV10 itself. The path is the lowest over all those hops, which may be joined through copies by symmetry. Hops that looked far lower than the highest weren't climbed. No path was tried on which the atom stays behind in place of one of the sheet's, so a lower route may exist.", "lab_check": "The barriers are unchecked, as we found no measured one for a metal's passage through a known opening. Against related measurements, mostly on supported sheets or bulk crystals, r²SCAN+rVV10 missed two of our marks. Taking a top under the free atom's energy plus 0.3 eV as passable, it gave 4 of 5 reported outcomes (3 of them inferred with DFT's help), but not the only one that was blocked, Au at bilayer silica. For K on graphene it gave a binding 46% (0.46 eV) stronger, and a height just over 7% lower, than those on graphite, against marks of 25% and 7%. It met our marks on 6 bond lengths in graphene's holes (1.2% off on average; 4 are EXAFS fits of N-doped carbon powders) and on adatoms' sites and magnetism (5 of 6 right, but not Co's site).", "known_errors": "The search can miss a lower path or minimum. A second one, with other random starts and twice the effort, moved 5 of 58 random cases' barriers by over 0.1 eV: one down by 0.4 eV (53%), and four up by 8 to 14%. Another learned potential led DFT to a barrier over 0.1 eV lower in 2 of 27 (by 4 to 5%), and to such a deeper minimum in 1 of 28 (by 7% of its binding). Cells about twice as large moved 10 barriers by 0.05 eV on average (1.5% of their mean, but 45% of the smallest), and their binding energies by up to 7%, though the cases that depend most on the k-mesh weren't among them. In 4 cases VASP, on the same structures, differed by up to 0.02 eV in the barrier (at most 8%) and up to 0.13 eV in the binding energy (29% of that one).", "definitions": "A minimum counts if the guest has pulled none of the sheet's atoms from its place and lies within 3.9 Å of the defect's axis, or else only where no other was found. A landing is the lowest such one that an atom dropped from that side relaxed into, which can lie within the sheet, or at which the proposed paths stopped at over 0.5 Å from the middle on that side, if the way from there has the same top. A barrier is the path's top over that landing, so it leaves out the energy to get away again afterwards. The binding energy is the free atom's and the empty sheet's, less that of the deepest minimum that counts, which needn't lie on the path. A height is over the sheet's middle plane, as that lies about the atom. The solid metal is bcc V.", "empty_sheet": {"cell": "B33O6N29", "unstrained_lattice_constant_A": 2.499, "faces_are_alike": true, "widest_straight_channel_radius_to_the_nuclei_A": 2.56, "buckling_A": 0.01, "cell_moment_muB": {"r²SCAN+rVV10": 0.0, "HSE06+rVV10": 0.0, "rev-vdW-DF2": 0.0, "RPBE": 0.0}, "highest_filled_and_lowest_empty_level_from_the_upper_vacuum_eV": {"r²SCAN+rVV10": [-6.24, -0.85], "HSE06+rVV10": [-6.8, -1.04]}, "about": "This is the lowest form that was found from starts near the plain cut. One whose atoms have hopped to other sites could be lower.", "largest_move_as_the_opening_relaxed_A": 0.1}, "free_atom_moment_muB": {"r²SCAN+rVV10": 5.0, "HSE06+rVV10": 5.0, "rev-vdW-DF2": 5.0, "RPBE": 5.0}, "outcome": "A negative barrier means that those single points put the top's structure under the landing's, so that they show no barrier at that structure. In r²SCAN+rVV10 the cell's moment is 5 μB at the upper landing and 3 at the top, so the barrier assumes that the spin changes freely on the way.", "energies": {"barrier_from_above_eV": {"r²SCAN+rVV10": 0.15, "HSE06+rVV10": 0.04, "rev-vdW-DF2": -0.03, "RPBE": 0.29}, "binding_energy_eV": {"r²SCAN+rVV10": 0.8, "HSE06+rVV10": 0.62, "rev-vdW-DF2": 0.77, "RPBE": 0.21}, "top_over_the_free_atom_eV": {"r²SCAN+rVV10": -0.64, "HSE06+rVV10": -0.58, "rev-vdW-DF2": -0.79, "RPBE": 0.08}, "deepest_minimum_over_the_solid_metal_eV": {"r²SCAN+rVV10": 4.12}, "top_over_the_solid_metal_eV": {"r²SCAN+rVV10": 4.27}, "deepest_minimum_over_an_adatom_on_the_perfect_sheet_eV": {"r²SCAN+rVV10": -0.13, "HSE06+rVV10": -0.07, "rev-vdW-DF2": 0.0, "RPBE": 0.07}, "top_over_an_adatom_on_the_perfect_sheet_eV": {"r²SCAN+rVV10": 0.02, "HSE06+rVV10": -0.03, "rev-vdW-DF2": -0.02, "RPBE": 0.36}}, "agreement": {"barrier_from_above": "The 4 functionals span 0.32 eV (213% of r²SCAN+rVV10's value), and differ in sign.", "binding_energy": "The 4 functionals span 0.59 eV (74% of r²SCAN+rVV10's value), and agree on the sign.", "top_over_the_free_atom": "The 4 functionals span 0.87 eV (136% of r²SCAN+rVV10's value), and differ in sign."}, "landing_from_above": {"height_A": 1.66, "nearest_neighbours_A": {"O": [2.19, 2.4]}, "guest_hirshfeld_moment_muB": 4.47, "guest_bader_charge_e": 0.2, "largest_move_of_a_sheet_atom_A": 0.06, "cell_moment_muB": {"r²SCAN+rVV10": 5.0, "HSE06+rVV10": 5.0, "rev-vdW-DF2": 5.0, "RPBE": 5.0}, "highest_filled_and_lowest_empty_level_from_the_upper_vacuum_eV": {"r²SCAN+rVV10": [-2.39, -1.64], "HSE06+rVV10": [-2.9, -1.67]}}, "top_of_the_path": {"height_A": 0.39, "nearest_neighbours_A": {"O": [2.21, 2.21]}, "guest_hirshfeld_moment_muB": 3.4, "guest_bader_charge_e": 0.63, "largest_move_of_a_sheet_atom_A": 0.06, "cell_moment_muB": {"r²SCAN+rVV10": 3.0, "HSE06+rVV10": 3.0, "rev-vdW-DF2": 3.25, "RPBE": 3.0}, "highest_filled_and_lowest_empty_level_from_the_upper_vacuum_eV": {"r²SCAN+rVV10": [-2.1, -1.72], "HSE06+rVV10": [-2.07, -1.69]}, "energy_of_bending_the_sheet_alone_eV": 0.17}, "path": {"about": "From above to below, in r²SCAN+rVV10. Energies count from the landing from above, and the images' include the smearing's entropy.", "steps": [{"minimum_eV": 0.0, "height_A": 1.66, "nearest_neighbours_A": {"O": [2.19, 2.4]}}, {"hop": "climbed", "top_eV": 0.15, "images_height_A": [1.66, 1.36, 0.54, 0.39, -0.39, -0.95, -1.41, -1.66], "images_eV": [0.0, 0.02, 0.17, 0.18, 0.18, 0.07, 0.02, 0.0], "images_cell_moment_muB": [5.0, 5.0, 5.0, 5.0, 5.0, 5.0, 5.0, 5.0]}, {"minimum_eV": 0.0, "height_A": -1.66, "nearest_neighbours_A": {"O": [2.19, 2.4]}}], "crosses_this_far_from_the_axis_A": 0.5}, "structures": {"about": "Cartesian positions in Å, from r²SCAN+rVV10, of the guest and of 24 of the sheet's atoms about its way.", "cell": [[14.996, 0.0, 0.0], [-7.498, 12.987, 0.0], [0.0, 0.0, 14.0]], "empty": ["B -2.44 2.88 0.00", "O -1.20 2.26 0.00", "N -2.49 4.33 0.00", "B 1.28 -3.55 0.00", "O 1.35 -2.17 0.00", "O 2.56 -0.09 0.00", "B 0.00 2.93 0.00", "O 1.20 2.26 0.00", "N 0.00 4.36 0.00", "B 2.53 -1.46 0.00", "N 3.78 -2.18 0.00", "B 3.71 0.67 0.00", "N 4.99 -0.01 0.00", "B 2.44 2.88 0.00", "N 3.68 2.13 0.00", "N 2.49 4.33 0.00", "N -3.78 -2.18 0.00", "B -3.71 0.67 0.00", "O -2.56 -0.09 0.00", "N -3.68 2.13 0.00", "B -1.28 -3.55 0.00", "N 0.00 -4.25 0.00", "B -2.53 -1.46 0.00", "O -1.35 -2.17 0.00"], "landing_from_above": ["V 1.08 0.81 1.64", "B -2.44 2.88 -0.02", "O -1.20 2.26 -0.06", "N -2.49 4.33 -0.01", "B 1.28 -3.56 -0.03", "O 1.35 -2.17 -0.06", "O 2.55 -0.09 -0.03", "B -0.02 2.94 0.00", "O 1.20 2.25 -0.01", "N 0.00 4.36 0.00", "B 2.53 -1.48 -0.03", "N 3.78 -2.18 0.00", "B 3.72 0.67 0.01", "N 4.99 -0.01 0.02", "B 2.46 2.89 0.00", "N 3.69 2.13 -0.03", "N 2.49 4.33 -0.01", "N -3.78 -2.18 0.02", "B -3.71 0.67 -0.01", "O -2.55 -0.09 -0.02", "N -3.69 2.13 -0.02", "B -1.28 -3.55 -0.01", "N 0.00 -4.26 -0.02", "B -2.53 -1.46 0.00", "O -1.35 -2.17 -0.02"], "top_of_the_path": ["V 0.39 0.23 0.37", "B -2.45 2.89 -0.03", "O -1.20 2.26 -0.06", "N -2.49 4.33 -0.01", "B 1.27 -3.57 -0.03", "O 1.36 -2.17 -0.05", "O 2.54 -0.11 -0.03", "B -0.02 2.97 -0.03", "O 1.18 2.26 -0.03", "N 0.00 4.38 -0.01", "B 2.56 -1.50 -0.03", "N 3.79 -2.19 -0.01", "B 3.72 0.67 -0.01", "N 4.99 -0.01 0.00", "B 2.44 2.89 -0.01", "N 3.68 2.12 0.00", "N 2.49 4.32 0.00", "N -3.77 -2.18 0.01", "B -3.71 0.67 -0.01", "O -2.54 -0.09 -0.02", "N -3.69 2.13 -0.02", "B -1.27 -3.55 -0.01", "N 0.00 -4.26 -0.02", "B -2.54 -1.47 -0.01", "O -1.34 -2.16 -0.02"]}, "run_times": ["relaxation with r²SCAN+rVV10 in our DFT code (2 atoms): 4 s on 8 vCPUs (AMD EPYC).", "starting structures, relaxed by the learned potential PET-MAD-S 1.6 (68 atoms): 58 s on 4 vCPUs (AMD EPYC).", "r²SCAN+rVV10 relaxations in our DFT code, with searches for lower electronic states, 8 runs (68 to 69 atoms): 30 to 1,140 s each on 16 vCPUs (AMD EPYC, AMD EPYC 9755, Intel Xeon).", "a search for resting places and paths, by the learned potential PET-MAD-S 1.6 (69 atoms): 107 s on 8 vCPUs (AMD EPYC).", "r²SCAN+rVV10 climbing elastic band in our DFT code, with a search for lower electronic states at its top (69 atoms): 1,812 s on 16 vCPUs (Intel Xeon).", "single points in our DFT code, with searches for lower electronic states, by r²SCAN+rVV10, rev-vdW-DF2, RPBE, 4 runs (1 to 69 atoms): 61 to 412 s each on 16 vCPUs (AMD EPYC, Intel Xeon).", "HSE06+rVV10 single point in our DFT code, started from r²SCAN+rVV10's, with searches for lower electronic states, 3 runs (68 to 69 atoms): 20 to 42 s each on one H100.", "single points in our DFT code, with searches for lower electronic states, by r²SCAN+rVV10 (68 atoms): 32 s on 16 vCPUs (Intel Xeon).", "HSE06+rVV10 single point in our DFT code, started from r²SCAN+rVV10's, with searches for lower electronic states (1 atoms): 18 s on one H200.", "r²SCAN+rVV10 relaxation of the solid metal in our DFT code (1 atoms): 16 s on 8 vCPUs (AMD EPYC)."]}